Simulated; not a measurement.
{"formula": "CuAgAl2", "space_group": "P4/mmm", "property": "optical response and colour of a metal", "method": {"name": "r²SCAN", "program": "dft", "known_error": "In our tests on 21 metals, its reflectance near 633 nm missed the measured one by 4 percentage points in the median, but by 19 to 28 in copper, TiN and AuAl₂, and in an earlier test by 38 in VN."}, "notes": ["The spectrum is that of independent particles, without local fields or spin–orbit coupling. The free electrons' damping isn't calculated, but taken as 0.1 eV. The transitions between bands are smeared by 0.1 eV, and their lifetimes, which would smooth peaks and dips, are left out.", "A reflectance is a flat surface's at normal incidence, and the colour is that of its mirror reflection in daylight. They and ε are means over polarisations. The film is free-standing and has that mean ε, and the sunlight is AM1.5G. The sphere is far smaller than the wavelength, and a value for a range is a mean over photon energy.", "r²SCAN puts the filled d bands of Cu and Ag too high, so any transitions from them begin too low, in a true metal by some tenths of an eV.", "The lowest plasmon is taken as the first energy at which ε₁ rises through zero with an ε₂ under 2, or under 5 if that zero is sharp. The strongest peak of energy loss can lie far higher. Over 8 eV ε₁ often grazes zero, so the plasmon can be many eV wide, and another zero could have counted. Its energy hasn't been tested against measurement."], "structure": {"cell": {"a": 2.81, "c": 7.5}, "sites": [["Cu", "1a", 0, 0, 0], ["Ag", "1b", 0, 0, 0.5], ["Al", "2h", 0.5, 0.5, 0.2204]], "relaxed_in": "r²SCAN", "starting_structure": "a calculated one from the Alexandria database"}, "values": {"unscreened_plasma_energy_of_free_electrons_eV": 7.82, "polarisation_of_plasmon_and_onset": "none, as they are those of the mean ε", "lowest_plasmon_eV": 15.58, "interband_onset_eV": null, "reflectance_percent": {"450 nm": 68, "550 nm": 72, "633 nm": 77, "650 nm": 77}, "permittivity_at_633_nm": {"ε1": -21, "ε2": 18}, "interband_ε2": {"0.5 eV": 68, "0.75 eV": 89, "1 eV": 53, "1.25 eV": 33, "1.5 eV": 24, "2 eV": 16, "3 eV": 11, "5 eV": 4.8}, "plasmonic_quality_−ε1/ε2_at_633_nm": 1.2, "colour_CIELAB": {"L*": 88, "a*": 2, "b*": 4, "C*": 5}, "sunlight_absorbed_by_an_opaque_piece_percent": 21, "daylight_through_a_10_nm_film_percent": 23, "width_of_hyperbolic_range_eV": 0.0, "absorption_of_a_small_sphere_in_water_um2_per_um3": {"400 to 700 nm": 13, "700 to 1350 nm": 2.1}, "mean_interband_ε2_from_800_to_2500_nm": 56}, "ground_state": {"method": "r²SCAN", "program": "dft", "energy_above_hull_meV_per_atom": 101, "magnetic_order": "none"}, "notes_on_the_results": {"notes": ["The free electrons' plasma energy is 7.82 eV (7.8 across c and 7.9 along c). With the transitions between bands, the lowest plasmon lies at 15.58 eV, where the mean ε₁ rises through zero and ε₂, with the free electrons' part, is 0.73.", "Up to 8 eV, the mean ε₂ of the transitions between bands has a local peak of 100 at 0.7 eV. It is already over 1 at 0.3 eV, the lowest energy that is looked at, so no onset is given. A clear window, in which it stays under 1 just above the plasmon, is looked for only where the plasmon lies under 5 eV.", "At 633 nm, depending on the polarisation, it reflects 75% across c and 82% along c, a contrast of 7 points.", "The absorption of a small sphere of it in water has no strong, clear peak between 0.5 and 5 eV, but rises to 109 μm² per μm³ by 5 eV. The sphere's plasmon needs ε₁ near −3.5 and a small ε₂."]}, "run_times": {"this_property": ["r²SCAN single point with independent-particle optics (4 atoms, 968 k-points, 484-point k-mesh for the optics, 43 bands, k·p interpolation between the k-points): 23 s on 4 vCPUs (Intel Xeon)."]}}